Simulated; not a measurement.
{"formula": "Rb2HgF4", "space_group": "I4/mmm", "property": "relaxed structure and formation energy", "method": {"name": "r²SCAN", "program": "dft", "known_error": "On oxides and halides in our tests, it missed measured formation enthalpies by 0.07 eV per atom and volumes by 1% on average. Its competing phases and elements may have used any of our builds. Put on one zero, their energies agreed within 0.13 meV per atom in nine of ten, but about one magnetic run in fifty ended in another state."}, "notes": ["The values with spin–orbit coupling rest on a further run, with no atom moved. All the others leave it out.", "The hull is built from a list of measured and predicted phases of these elements, in the same method. Most of those were relaxed by a learned potential and then loosely by DFT, which in a few left the potential's cell as it was.", "A label such as F1 counts that element's sites, in the structure's order.", "The formation energy is relative to bcc Rb, solid Hg and F₂ molecules.", "A real form can lie above another if it is made at high pressure or temperature. DFT can also misrank two forms, as r²SCAN puts rutile above anatase, and hcp Co above bcc.", "The gap of a halide in r²SCAN is typically 25 to 35% too narrow, by our tests.", "With spin–orbit coupling a gap in r²SCAN is usually too narrow, so it needn't be nearer the real one than the gap without."], "caution": "Some of these results are doubtful; see the notes after them.", "values": {"formation_energy_eV_per_atom": -2.376, "energy_above_hull_meV_per_atom": 6, "cohesive_energy_eV_per_atom": 3.16, "band_gap_eV": 2.41, "gap_is_direct": false, "least_direct_gap_eV": 3.94, "density_g_per_cm3": 5.15, "volume_Å3_per_atom": 20.62, "magnetic_order": "none", "formation_energy_with_spin_orbit_eV_per_atom": -2.369, "band_gap_with_spin_orbit_eV": 2.3, "least_direct_gap_with_spin_orbit_eV": 3.82, "dimensions_of_bonding": 3, "is_polar": false, "nearest_neighbours_Å": {"Hg–F": 2.24, "Rb–F": 2.7}, "neighbours": {"Rb": "9 F (1 at 2.70, 4 at 3.00 and 4 at 3.25 Å)", "Hg": "6 F (2 at 2.24 and 4 at 2.29 Å) [HgF₆ octahedron]", "F1": "2 Hg at 2.29 Å (180° apart) and 4 Rb at 3.00 Å", "F2": "1 Hg at 2.24 Å and 5 Rb (1 at 2.70 and 4 at 3.25 Å)"}, "shortest_distances_of_other_pairs_Å": {"Rb–Hg": 3.77, "Rb–Rb": 3.87}, "lowest_mixture_of_other_formulas": [{"formula": "Rb4HgF6", "space_group": "R-3c", "share_of_atoms": 0.524, "formation_energy_eV_per_atom": -2.569, "structure_is_from": "Alexandria"}, {"formula": "RbHgF3", "space_group": "Pnma", "share_of_atoms": 0.476, "formation_energy_eV_per_atom": -2.174, "structure_is_by_analogy": true}], "energy_above_that_mixture_meV_per_atom": 5}, "structure": {"cell": {"a": 4.582, "c": 13.748}, "sites": [["Rb", "4e", 0, 0, 0.3594], ["Hg", "2a", 0, 0, 0], ["F", "4c", 0, 0.5, 0], ["F", "4e", 0, 0, 0.1631]], "relaxed_in": "r²SCAN", "before_relaxation": {"source": "a calculated one from the Materials Project", "space_group": "I4/mmm", "cell": {"a": 4.583, "c": 13.766}, "sites": [["Rb", "4e", 0, 0, 0.3591], ["Hg", "2a", 0, 0, 0], ["F", "4c", 0, 0.5, 0], ["F", "4e", 0, 0, 0.1638]]}}, "notes_on_the_results": {"notes": ["A learned potential took the relaxation's first steps, and DFT finished it. Its relaxation looked for no distortion of lower symmetry, except any that an order of spins or orbitals brings. A separate calculation of its harmonic phonons, in the same method, gave an imaginary mode. That may mean that the crystal would distort at 0 K. These values are for the structure as given.", "Through its 6 F, Hg shares corners with 4 Hg (Hg–F–Hg 180°). That count leaves out Rb.", "The crystal lies 6 meV per atom above another structure of this formula, one from our own calculations in space group Cmce. That structure has a formation energy of −2.382 eV per atom and 20.6 Å³ per atom, and is listed with 14 atoms in its primitive cell. On its own mesh of k-points, that structure's gap is 2.5 eV in r²SCAN.", "The RbHgF₃ in the mixture lies 11 meV per atom below a measured form, which is in space group Pm-3m (COD 1527534).", "The relaxed crystal is itself among the listed phases, one from the Materials Project, and the Materials Project or the COD lists a sample in its space group.", "No moments survive from a start with parallel spins.", "The band gap is indirect, from the zone-boundary point k = (0.5, 0.5, 0.5) to Γ. The least direct gap lies at a point near k = (0.2, 0, 0). Here k is in the reciprocal axes of the conventional cell."]}, "run_times": {"relaxation_and_ground_state": ["r²SCAN single point, 3 runs (7 atoms): from 3 s (36 k-points) to 6 s (75 k-points, spin-polarised) on 4 vCPUs (AMD EPYC), summing to 14 s.", "r²SCAN relaxation (7 atoms, 75 k-points, 5 steps): 5 s on 4 vCPUs (AMD EPYC).", "r²SCAN single point with band energies, 2 runs (7 atoms, 75 k-points): 3 s (bands at 17 k-points) and 8 s (bands at 54 k-points) on 4 vCPUs (AMD EPYC).", "r²SCAN+SOC single point with band energies (7 atoms, 36 k-points, bands at 10 k-points): 5 s on 4 vCPUs (AMD EPYC).", "r²SCAN+SOC single point with band energies (7 atoms, 36 k-points, with a search for the band edges over many further k-points): 6 s on 16 vCPUs (AMD EPYC).", "Together these used 3.9 vCPU-minutes."]}}